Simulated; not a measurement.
{"material": "Two layers of BiTeBr (Te–Bi–Br from the bottom), antiparallel", "series": ["One layer on BiTeBr (Te–Bi–Br from the bottom), antiparallel, on a common lattice: the upper layer changes", "BiTeBr (Te–Bi–Br from the bottom) on one layer, antiparallel, on a common lattice: the lower layer changes"], "method": "Plane-wave PAW DFT in VASP, with static nuclei and a dipole correction, for a free-standing stack. It's relaxed in r²SCAN+rVV10 at 380 eV and 9×9 k-points, and again in each of rev-vdW-DF2, optB86b-vdW and LDA, on that method's own lattice. The lattice is the lone layer's. HSE06-D3(BJ) gives single points on the r²SCAN+rVV10 structures, at 380 eV and 9×9 k-points. Levels are generalised Kohn–Sham ones, on the mesh and the lines of symmetry, or for HSE06 on its mesh and at the main method's edges and valleys. Spin–orbit coupling is left out unless it's named, and starts with spin were tried in r²SCAN+rVV10. Each layer's type of structure is assumed, and it may never have been made in that form. The whole upper layer is shifted along the cell's long diagonal, and at each shift only its mean place in the plane is held. Each stacking keeps its symmetry, which in the hollows is threefold. Barriers and stresses are read from a Fourier series through those energies and slopes. Real bilayers switch by moving their walls, so the barrier gives no coercive field. The FFT grids are set by hand, so that compared runs share them, and VASP warns wherever one is under its accurate size.", "definitions": "In the eclipsed stacking the facing anions lie over each other, and the hollow ones are a third and two thirds of the cell's long diagonal from it. A stacking's letters are its planes' sites from the bottom, with capitals for the anions and a space between layers. Two layers are parallel if the sites run the same way from the first plane of each to its second. The binding energy is against the layers alone on the same lattice, per area of one interface, and a spacing is between the facing planes of atoms. The potential's step is the electrostatic potential in the vacuum above less that below, and so is positive where the dipole points up. An electron's vacuum level is that much higher below than above. The polarisation is the dipole per area, which is ε₀ times the step. The moved electrons are those that cross the middle of a gap as the layers are put together.", "known_errors": ["Against measurements, r²SCAN+rVV10's mean absolute error, as a share of their mean, is 16% for the steps of BN's and four dichalcogenides' parallel stacks of 2 to 6 layers (chiefly Wang et al., arXiv:2108.07659, and Cao et al., arXiv:2407.20303; 14 values, mostly too low; 18% in changes between like cases, with 13 of 16 the right way; mark met); 2.8% for a BN bilayer's steps up to 1.7 GPa (arXiv:2609.30491; 5 values, mostly too high; 13% in changes between like cases, with 10 of 10 the right way; mark met); 6% for the splittings at K between the layers of WSe₂ (2 values; 36% in changes between like cases, with 1 of 1 the right way; mark met); 7% for bilayers' shear modes (10 values, mostly too low; 29% in changes between like cases, with 4 of 4 the right way; mark met); 6% for their breathing modes (7 values, mostly too low; 48% in changes between like cases, with 5 of 5 the right way; mark met); 51% for a shear wall's width in WS₂ (Weston et al., arXiv:1911.12664, who don't define it; 1 value, too high; mark missed); 0.3% for hexagonal layers' lattice constants, against their bulk crystals' (11 values, mostly too high; 2.2% in changes between like cases, with 53 of 53 the right way; mark met); 1.6% for the distances between layers' middles, against their bulk crystals' (13 values, mostly too high; 3.4% in changes between like cases, with 67 of 67 the right way; mark met). The marks are our own, and were set beforehand.", "Barriers and binding energies weren't checked against measurements. In an early sample of these bilayers, the bridge's energy differs from the RPA's by 6% (40 cases, and 30% at worst) in r²SCAN+rVV10, and by 77% (40 cases, mostly above, and 124% at worst) in HSE06-D3(BJ). Neither the RPA nor HSE06-D3(BJ) has its own spacings, on which that energy depends steeply.", "The LDA has no long-range dispersion. Its binding energies in an early sample of bilayers differ from r²SCAN+rVV10's by 34% (144 cases, mostly below, and 50% at worst).", "In an early sample, Quantum ESPRESSO differs from VASP by 7% (47 cases, mostly below, and at worst −9.9 against +1.9 mV) in the step, and 11% (56 cases, mostly below, and 18% at worst) in the bridge's energy. Each such percentage is the sum of the differences' sizes over the sum of the values'. A later case can differ by more than the sample's worst.", "A Janus layer's own step differs between the codes through Quantum ESPRESSO's potentials, which were made for PBE. In one MoSSe layer its step is 11% under VASP's with PseudoDojo's and 5% over with SG15's, while harder potentials move VASP's by under 2%.", "Band edges and gaps weren't checked against measurements. These methods' gaps, HSE06's included, are usually under a free layer's quasiparticle gap.", "That coupling would move an edge on those atoms by tenths of an eV, and usually narrow the gap."], "layers_from_the_bottom": [{"layer": "BiTeBr (Te–Bi–Br from the bottom)", "structure": "octahedral (T)", "r²SCAN+rVV10": {"own_lattice_constant_A": 4.276, "strain_percent": 0.0, "size_of_its_own_step_V": 0.798}}], "symmetry": "The two hollow stackings aren't related by symmetry, so they can differ in energy, and their dipoles needn't be opposite.", "lattice_constant_A": {"r²SCAN+rVV10": 4.276, "rev-vdW-DF2": 4.279, "optB86b-vdW": 4.265, "LDA": 4.211}, "binding_energy_in_the_lower_hollow_meV_per_A2": {"r²SCAN+rVV10": 13.21, "LDA": 10.56}, "stackings": {"first hollow": {"sites": "AbC AcB", "spacing_A": {"r²SCAN+rVV10": 3.189, "rev-vdW-DF2": 3.098, "optB86b-vdW": 3.099, "LDA": 2.931}, "potential's_step_mV": {"r²SCAN+rVV10": -1583.3, "rev-vdW-DF2": -1537.0, "optB86b-vdW": -1538.9, "LDA": -1338.8, "HSE06-D3(BJ)": -1728.3}, "upward_force_left_on_the_upper_layer_eV_per_A_per_cell": {"HSE06-D3(BJ)": -0.099}, "electrons_moved_up_1e12_per_cm2": {"r²SCAN+rVV10": [-0.71]}, "shear_mode_of_rigid_layers_per_cm": {"r²SCAN+rVV10": 11.3, "optB86b-vdW": 11.8, "LDA": 12.7}, "breathing_mode_of_rigid_layers_per_cm": {"r²SCAN+rVV10": 21.8, "rev-vdW-DF2": 22.1, "optB86b-vdW": 22.2, "LDA": 24.6}, "gap_eV": {"r²SCAN+rVV10": 1.21, "rev-vdW-DF2": 0.977, "optB86b-vdW": 1.008, "LDA": 1.026, "HSE06": 1.431}, "valence_and_conduction_edges_against_the_vacuum_above_eV": {"r²SCAN+rVV10": [-6.755, -5.546], "rev-vdW-DF2": [-6.681, -5.704], "optB86b-vdW": [-6.628, -5.621], "LDA": [-6.557, -5.531], "HSE06": [-7.014, -5.584]}, "their_places": {"r²SCAN+rVV10": ["0.24 of the way from Γ to K, with 4% and 96% on the layers from the bottom", "Γ, with 94% and 6% on the layers from the bottom"], "HSE06": ["0.24 of the way from Γ to K, with 4% and 96% on the layers from the bottom", "Γ, with 94% and 6% on the layers from the bottom"]}}, "second hollow": {"sites": "AbC BaC", "energy_over_the_first_hollow_meV_per_cell": {"r²SCAN+rVV10": -4.58, "LDA": -7.82, "HSE06-D3(BJ)": -6.92}, "spacing_A": {"r²SCAN+rVV10": 3.148, "rev-vdW-DF2": 3.056, "optB86b-vdW": 3.061, "LDA": 2.873}, "potential's_step_mV": {"r²SCAN+rVV10": -1582.7, "rev-vdW-DF2": -1553.7, "optB86b-vdW": -1555.2, "LDA": -1358.6, "HSE06-D3(BJ)": -1727.0}, "upward_force_left_on_the_upper_layer_eV_per_A_per_cell": {"HSE06-D3(BJ)": -0.1}, "electrons_moved_up_1e12_per_cm2": {"r²SCAN+rVV10": [-0.76]}, "shear_mode_of_rigid_layers_per_cm": {"r²SCAN+rVV10": 12.3, "optB86b-vdW": 12.7, "LDA": 14.5}, "breathing_mode_of_rigid_layers_per_cm": {"r²SCAN+rVV10": 21.5, "rev-vdW-DF2": 21.8, "optB86b-vdW": 21.9, "LDA": 24.4}, "gap_eV": {"r²SCAN+rVV10": 1.221, "rev-vdW-DF2": 0.985, "optB86b-vdW": 1.013, "LDA": 1.032, "HSE06": 1.441}, "valence_and_conduction_edges_against_the_vacuum_above_eV": {"r²SCAN+rVV10": [-6.752, -5.531], "rev-vdW-DF2": [-6.68, -5.696], "optB86b-vdW": [-6.627, -5.614], "LDA": [-6.55, -5.518], "HSE06": [-7.01, -5.569]}, "their_places": {"r²SCAN+rVV10": ["0.24 of the way from Γ to K, with 5% and 95% on the layers from the bottom", "Γ, with 92% and 8% on the layers from the bottom"], "HSE06": ["0.24 of the way from Γ to K, with 5% and 95% on the layers from the bottom", "Γ, with 93% and 7% on the layers from the bottom"]}}, "bridge": {"sites": "midway between the hollows", "energy_over_the_first_hollow_meV_per_cell": {"r²SCAN+rVV10": 16.9, "LDA": 18.55, "HSE06-D3(BJ)": 27.2}, "spacing_A": {"r²SCAN+rVV10": 3.318, "LDA": 3.067}, "potential's_step_mV": {"r²SCAN+rVV10": -1582.5, "LDA": -1342.7, "HSE06-D3(BJ)": -1728.8}, "upward_force_left_on_the_upper_layer_eV_per_A_per_cell": {"HSE06-D3(BJ)": -0.095}}, "eclipsed": {"sites": "AbC CbA", "energy_over_the_first_hollow_meV_per_cell": {"r²SCAN+rVV10": 81.61, "LDA": 78.73, "HSE06-D3(BJ)": 132.14}, "spacing_A": {"r²SCAN+rVV10": 3.947, "rev-vdW-DF2": 3.854, "optB86b-vdW": 3.846, "LDA": 3.722}, "potential's_step_mV": {"r²SCAN+rVV10": -1573.5, "rev-vdW-DF2": -1541.2, "optB86b-vdW": -1541.2, "LDA": -1330.6, "HSE06-D3(BJ)": -1723.4}, "upward_force_left_on_the_upper_layer_eV_per_A_per_cell": {"HSE06-D3(BJ)": -0.072}}}, "sliding_between_the_hollows": {"change_in_the_step_from_the_first_to_the_second_mV": {"r²SCAN+rVV10": 0.6, "rev-vdW-DF2": -16.7, "optB86b-vdW": -16.3, "LDA": -19.8, "HSE06-D3(BJ)": 1.2}, "half_the_change_in_polarisation_pC_per_m": {"r²SCAN+rVV10": 0.002, "rev-vdW-DF2": 0.074, "optB86b-vdW": 0.072, "LDA": 0.088, "HSE06-D3(BJ)": 0.005}, "methods_agree_on_that_change's_sign": "no", "methods_agree_on_the_lower_hollow": "yes", "barrier_from_the_lower_hollow_meV_per_cell": {"r²SCAN+rVV10": 21.5, "LDA": 26.41}, "barrier_from_the_lower_hollow_meV_per_A2": {"r²SCAN+rVV10": 1.358, "LDA": 1.72}, "barrier_from_the_higher_hollow_meV_per_cell": {"r²SCAN+rVV10": 16.92, "LDA": 18.59}, "largest_shear_stress_out_of_the_lower_hollow_MPa": {"r²SCAN+rVV10": 277.0, "LDA": 361.0}}, "r²SCAN+rVV10_along_the_long_diagonal": {"shift_from_the_eclipsed_stacking_A": [0.0, 1.234, 2.469, 3.086, 3.703, 4.321, 4.938, 6.172], "energy_meV_per_cell": [81.61, 53.5, 0.0, 10.09, 16.9, 7.71, -4.58, 53.33], "spacing_A": [3.947, 3.641, 3.189, 3.265, 3.318, 3.239, 3.148, 3.639], "potential's_step_mV": [-1573.5, -1575.3, -1583.3, -1582.7, -1582.5, -1580.9, -1582.7, -1574.5]}, "r²SCAN+rVV10_structure_in_the_second_hollow": {"cell_A": [[3.7034, -2.1382, 0.0], [3.7034, 2.1382, 0.0], [0.0, 0.0, 25.0]], "fractional_positions": {"Te": "0.0000 0.0000 0.2937; 0.3333 0.3333 0.5629", "Bi": "0.3333 0.3333 0.3639; 0.0000 0.0000 0.6332", "Br": "0.6667 0.6667 0.4370; 0.6667 0.6667 0.7063"}}, "run_times": ["r²SCAN+rVV10 relaxation in VASP, 6 runs (3 to 6 atoms): 66 to 452 s each on 8 vCPUs (AMD EPYC, Intel Xeon).", "r²SCAN+rVV10 relaxation in VASP, 6 runs (6 atoms): 256 to 499 s each on 16 vCPUs (AMD EPYC, Intel Xeon).", "r²SCAN+rVV10 single point and bands in VASP, 2 runs (6 atoms): 189 to 190 s each on 16 vCPUs (AMD EPYC).", "r²SCAN+rVV10 single points in VASP, 2 runs (6 atoms): 515 to 548 s each on 8 vCPUs (AMD EPYC).", "rev-vdW-DF2 relaxation in VASP, 10 runs (3 to 6 atoms): 43 to 445 s each on 8 vCPUs (AMD EPYC, Intel Xeon).", "rev-vdW-DF2 single point and bands in VASP, 2 runs (6 atoms): 102 to 235 s each on 8 vCPUs (AMD EPYC).", "rev-vdW-DF2 single point and bands with spin–orbit coupling in VASP, 2 runs (6 atoms): 458 to 461 s each on 16 vCPUs (AMD EPYC).", "rev-vdW-DF2 single points in VASP, 2 runs (6 atoms): 427 s each on 8 vCPUs (AMD EPYC).", "optB86b-vdW relaxation in VASP, 10 runs (3 to 6 atoms): 50 to 452 s each on 8 vCPUs (AMD EPYC, Intel Xeon).", "optB86b-vdW single point and bands in VASP, 2 runs (6 atoms): 128 to 140 s each on 8 vCPUs (AMD EPYC).", "optB86b-vdW single points in VASP, 2 runs (6 atoms): 249 to 350 s each on 8 vCPUs (AMD EPYC).", "LDA relaxation in VASP, 10 runs (3 to 6 atoms): 17 to 942 s each on 8 vCPUs (AMD EPYC).", "LDA single point and bands in VASP, 2 runs (6 atoms): 115 to 172 s each on 8 vCPUs (AMD EPYC).", "LDA single points in VASP, 2 runs (6 atoms): 195 to 259 s each on 8 vCPUs (AMD EPYC).", "HSE06-D3(BJ) single point in VASP, 4 runs (6 atoms): 1,986 to 4,549 s each on 32 vCPUs (AMD EPYC, Intel Xeon).", "r²SCAN+rVV10 single points with spin in VASP, 2 runs (6 atoms): 799 to 934 s each on 8 vCPUs (AMD EPYC).", "r²SCAN+rVV10 single points of the layers, together and alone, in VASP, 2 runs (6 atoms): 284 to 399 s each on 8 vCPUs (AMD EPYC, Intel Xeon)."]}